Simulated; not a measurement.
{"formula": "DyBe13", "space_group": "Fm-3c", "property": "Bader charges", "method": {"name": "r²SCAN, with Bader's analysis of the density", "program": "our DFT code", "known_error": "In our tests on ten compounds of lanthanides with 4f in the core, our DFT code's charge on the lanthanide was 0.03 to 0.08 e higher than VASP's, and no other element's differed by more."}, "notes": ["Sites are numbered by element in the order of the structure's list, and are given only where an element's atoms differ by 0.05 e or more.", "A Bader charge is not an oxidation state: in a salt it's usually smaller, and in an alloy it also counts how the atoms share the space.", "Our own script averages the atoms' charges, and gives any maximum of the density on a bond between two like atoms of a non-metal or metalloid to those atoms.", "Electrons between the atoms, as in an electride, count as an atom's unless the density has a maximum there.", "The remaining notes are on the crystal's structure and ground state.", "Dy is calculated as trivalent, with its 4f electrons held in the core, so their moment and levels are left out. Its PAW file is pslibrary's, regenerated with an added f projector that was set by agreement with VASP."], "values": {"mean_charges_e": {"Dy": 1.49, "Be": -0.11}, "charges_of_unlike_sites_e": {"Be1": -7.56, "Be2": 0.51}, "mean_basin_volumes_Å3": {"Dy": 15.7, "Be": 8.9}}, "structure": {"cell": {"a": 10.178}, "sites": [["Dy", "8a", 0.25, 0.25, 0.25], ["Be", "8b", 0, 0, 0], ["Be", "96i", 0, 0.114, 0.1765]], "relaxed_in": "r²SCAN", "starting_structure": "a calculated one from the Materials Project"}, "ground_state": {"method": "r²SCAN", "program": "our DFT code", "energy_above_hull_meV_per_atom": 0, "magnetic_order_without_4f_moments": "none"}, "run_times": {"this_property": ["Our DFT code, r²SCAN single point with Bader charges (28 atoms, 7×7×7 k-mesh): 9.7 min on 4 vCPUs (AMD EPYC)."]}}